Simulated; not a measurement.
{"formula": "BaYCuSeS2", "space_group": "Cmcm", "property": "relaxed structure and formation energy", "method": {"name": "r²SCAN", "program": "dft", "known_error": "On compounds other than oxides and halides in our tests, it missed measured formation enthalpies by 0.06 eV per atom and volumes by 1.6% on average. Its competing phases and elements may have used any of our builds. Put on one zero, their energies agreed within 0.13 meV per atom in nine of ten, but about one magnetic run in fifty ended in another state."}, "notes": ["A learned potential took the relaxation's first steps, and DFT finished it. No distortion of lower symmetry was looked for, except any that an order of spins or orbitals brings, so the crystal may be unstable against one.", "The hull is built from a list of measured and predicted phases of these elements, in the same method. Most of those were relaxed by a learned potential and then loosely by DFT, which in a few left the potential's cell as it was.", "In our tests the cohesive energies of 22 transition metals missed by 0.4 eV per atom on average, and a compound carries its elements' errors in proportion.", "Our list of phases has no other structure of this formula, so none was compared.", "r²SCAN puts Cu's and Ag's filled d levels too high, so such a compound's gap is typically 0.6 to 1.1 eV too narrow, and can close."], "caution": "Some of these results are doubtful; see the notes after them.", "values": {"formation_energy_eV_per_atom": -1.922, "energy_above_hull_meV_per_atom": 21, "cohesive_energy_eV_per_atom": 5.0, "band_gap_eV": 1.35, "gap_is_direct": false, "least_direct_gap_eV": 1.49, "density_g_per_cm3": 4.89, "volume_Å3_per_atom": 24.52, "magnetic_order": "none", "dimensions_of_bonding": 3, "is_polar": false, "nearest_neighbours_Å": {"Cu–S": 2.32, "Cu–Se": 2.5, "Y–S": 2.77, "Ba–S": 3.22}, "neighbours": {"Ba": "6 S (4 at 3.22 and 2 at 3.79 Å), 2 Se at 3.23 Å and 2 Cu at 3.56 Å", "Y": "4 S at 2.77 Å and 2 Se at 2.82 Å [YS₄Se₂ octahedron, angles 86 to 94°]", "Cu": "2 S at 2.32 Å and 2 Se at 2.50 Å [CuS₂Se₂ tetrahedron]", "Se": "2 Cu at 2.50 Å (108° apart), 2 Y at 2.82 Å and 2 Ba at 3.23 Å", "S": "1 Cu at 2.32 Å, 2 Y at 2.77 Å and 3 Ba (2 at 3.22 and 1 at 3.79 Å)"}, "shortest_distances_of_other_pairs_Å": {"Y–Cu": 3.35}, "lowest_mixture_of_other_formulas": [{"formula": "BaYCuS3", "space_group": "Cmcm", "share_of_atoms": 0.667, "formation_energy_eV_per_atom": -1.99, "structure_is_from": "the Materials Project"}, {"formula": "BaYCuSe3", "space_group": "Cmcm", "share_of_atoms": 0.333, "formation_energy_eV_per_atom": -1.847, "structure_is_from": "the Materials Project"}], "energy_above_that_mixture_meV_per_atom": 21}, "structure": {"cell": {"a": 4.056, "b": 13.781, "c": 10.526}, "sites": [["Ba", "4c", 0, 0.2439, 0.25], ["Y", "4a", 0, 0, 0], ["Cu", "4c", 0, 0.532, 0.25], ["Se", "4c", 0, 0.9259, 0.25], ["S", "8f", 0, 0.3732, 0.5679]], "relaxed_in": "r²SCAN", "before_relaxation": {"source": "a calculated one from the Open Quantum Materials Database", "space_group": "Cmcm", "cell": {"a": 4.072, "b": 13.874, "c": 10.555}, "sites": [["Ba", "4c", 0, 0.2419, 0.25], ["Y", "4a", 0, 0, 0], ["Cu", "4c", 0, 0.5307, 0.25], ["Se", "4c", 0, 0.924, 0.25], ["S", "8f", 0, 0.3739, 0.5677]]}}, "notes_on_the_results": {"notes": ["In a separate calculation of its elastic constants at 0 K, a strain lowered the structure's energy, so it came out mechanically unstable. These values are for it undistorted.", "Through its 2 Se and 6 S, Ba shares faces with 2 Ba, edges with 4 Ba, 6 Y and 3 Cu, and corners with 4 Y and 4 Cu. Through its 2 Se and 4 S, Y shares edges with 6 Ba, 2 Y and 4 Cu, and corners with 4 Ba and 2 Y (Y–Se–Y 138°). Through its 2 Se and 2 S, Cu shares edges with 3 Ba and 4 Y, and corners with 4 Ba and 2 Cu (Cu–Se–Cu 108°).", "The formation energy is relative to bcc Ba, hcp Y (ferromagnetic in r²SCAN, unlike the real metal; the moments lower that metal by about 40 meV per Y atom), fcc Cu, trigonal Se and orthorhombic S₈.", "No moments survive from a start with parallel spins.", "The band gap is indirect, from Γ to the zone-boundary point k = (0, 1, 0). The least direct gap lies at the zone-boundary point k = (0, 1, 0). Here k is in the reciprocal axes of the conventional cell."]}, "run_times": {"relaxation_and_ground_state": ["The learned potential PET-MAD, first guess at the structure, which DFT may not use (12 atoms): 16 s on 4 vCPUs (Intel Xeon).", "r²SCAN single point, 2 runs (12 atoms): 18 s (48 k-points, spin-polarised) and 22 s (144 k-points) on 4 vCPUs (AMD EPYC).", "r²SCAN relaxation (12 atoms, 48 k-points, 4 steps): 18 s on 4 vCPUs (AMD EPYC).", "r²SCAN single point with band energies, 2 runs (12 atoms, 48 k-points): 12 s (bands at 8 k-points) and 21 s (bands at 52 k-points) on 4 vCPUs (AMD EPYC).", "Together these used 7.1 vCPU-minutes."]}}